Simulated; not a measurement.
{"formula": "BaLa2PdO5", "space_group": "P4/mbm", "property": "point defect", "of": {"defect": "Zr on La's site"}, "method": {"name": "r²SCAN supercell at one k-point, searched from several starting structures in PBEsol, corrected for its size, and set against HSE06's band edges", "program": "VASP 6.6.1, with our DFT code for the band edges and the permittivity, and pydefect 0.10.1 for the correction", "known_error": "Twenty donors' levels were 0.15 eV from measured ones on average, but the seven deeper than 0.1 eV were 0.4 off and the worst 1.4; formation energies were 0.5 eV off for Schottky and Frenkel pairs, nearly all in halides, and a like calculation of neutral oxygen vacancies was 0.8 eV off."}, "notes": ["Charges from +1 to −3 were calculated, in a supercell of 72 atoms whose images lie 11.4 Å apart. There, at one mean-value k-point, away from Γ, VASP relaxed 18 defect structures with PBEsol, and then, with r²SCAN, the best at each charge that the defect held. A relaxation stops, often at its first step in the second functional, once it is predicted to gain under 4 meV more in the first or 8 meV in the second, and that gain is counted. One that runs out of steps may have up to 50 meV left. The size correction (after Kumagai and Oba) uses a static permittivity of 26 to 31 by axis.", "Each charge's spin was chosen in PBEsol, at a k-point that splits degenerate levels, so a higher one may be the true one. Places off the site weren't searched at a charge of +1, and so small an ion may lie lower at one. Only the nearest neighbours are listed, so longer bonds may be left out.", "The remaining notes are on the crystal's structure and ground state.", "In our tests on compounds of Rh, Ir, Pd, Pt or Au with oxygen or a halogen, the gap in r²SCAN was typically 30 to 50% narrower than HSE06's, which may itself be too wide."], "caution": "Some of these results are doubtful; see the notes after them.", "structure": {"cell": {"a": 6.886, "c": 5.939}, "sites": [["Ba", "2a", 0, 0, 0], ["La", "4h", 0.1747, 0.6747, 0.5], ["Pd", "2d", 0, 0.5, 0], ["O", "2b", 0, 0, 0.5], ["O", "8k", 0.3581, 0.8581, 0.2448]], "relaxed_in": "r²SCAN", "starting_structure": "a calculated one from the Open Quantum Materials Database"}, "values": {"stable_charges": null, "transition_levels": null, "formation_energy_with_fermi_level_at_valence_band_top_eV": null, "formation_energy_with_fermi_level_in_mid_gap_eV": null}, "ground_state": {"method": "r²SCAN", "program": "our DFT code", "energy_above_hull_meV_per_atom": 0, "magnetic_order": "none"}, "notes_on_the_results": {"notes": ["The band edges are HSE06's, by our DFT code, 4.3 eV apart. Aligned by the mean electrostatic potential, HSE06's valence-band top lies 0.90 eV below r²SCAN's, and its conduction-band bottom 0.59 eV above r²SCAN's, whose gap is 2.78 eV with the supercell's settings. Unless it is said below, a deep level stays put while those edges move, so its depth changes by that edge's shift.", "The defect's levels aren't settled, since at a charge of −1, −2 and −3 a run didn't finish or didn't settle.", "The study goes on without counting those runs of the defect, so none of the numbers below is settled. As the Fermi level rises through the gap, the defect's charge goes from +1 to 0, then −1, then −2. (+1/0) lies 2.87 eV above the valence-band top and 1.40 eV below the conduction-band bottom. (0/−1) lies 3.13 eV above the valence-band top and 1.14 eV below the conduction-band bottom. (−1/−2) lies 3.33 eV above the valence-band top and 0.94 eV below the conduction-band bottom. A missing state could only deepen the donor level.", "At a charge of +1, it has 8 O at 2.13 to 2.44 Å, where La had 8 O at 2.34 to 2.67 Å. At a charge of 0, with one unpaired electron and 66% of the atoms' spin on one Pd, it has 7 O at 2.00 to 2.52 Å, where La had 8 O at 2.34 to 2.67 Å (of which 1 O is now 2.74 Å away). At a charge of −1, with two unpaired electrons and 65% of the atoms' spin on two Pd, it has 7 O at 2.02 to 2.41 Å, where La had 8 O at 2.34 to 2.67 Å (of which 1 O is now 2.78 Å away). At a charge of −2, with one unpaired electron and 68% of the atoms' spin on three Pd, it has 7 O at 2.02 to 2.41 Å, where La had 8 O at 2.34 to 2.67 Å (of which 1 O is now 2.87 Å away).", "Formation energy, not settled: 2.41 eV with the Fermi level in mid-gap (0.27 eV at the valence-band top and 1.06 eV at the conduction-band bottom), under the conditions of growth that favour the defect most, with chemical potentials, counted from the elements at 0 K, of −8.77 eV for Zr and −6.84 eV for La, in equilibrium with elemental Pd, solid La₂Pd₂O₅ from the Materials Project, solid La₄PdO₇ (structure by analogy) and solid BaZrO₃ from the Materials Project.", "At a charge of 0 the defect can capture a hole from the valence-band top, which frees 2.87 eV. Its luminescence isn't settled, since its levels aren't, so these numbers are only for information. The atoms then move, by 3.0 amu^½ Å in mass-weighted distance, and give 1.04 eV to phonons, so the emission peaks at 1.83 eV. Of that relaxation, 0.27 eV is the correction for the cell's size, mostly for the ions' polarisation beyond it. The motion and its forces are only those within the cell. By the forces that set off that motion, the phonons' mean energy is 61 meV, and so the Huang–Rhys factor is 17. That makes the band 0.59 eV wide at half its height in the cold, and 0.65 eV at 300 K. The two states' parabolas cross 0.81 eV up, which is the classical barrier to capture without light. Any error in HSE06's gap passes into these energies.", "At a charge of −1, −2 and −3 at least one starting structure didn't settle, or rearranged the whole cell, and is left out. Where Zr has a partly filled d or f shell, its levels are less sure, since r²SCAN misplaces such a shell."]}, "run_times": {"this_property": ["Our DFT code, r²SCAN single point (18 atoms, 36 k-points): 6 s on 4 vCPUs (AMD EPYC).", "Our DFT code, HSE06 single point with band energies (18 atoms, 36 k-points, bands at 4 k-points): 97 s on 16 vCPUs (AMD EPYC).", "Our DFT code, r²SCAN single point with band energies (18 atoms, 5×5×5 k-mesh, bands at 4 k-points): 9 s on 4 vCPUs (AMD EPYC).", "Our DFT code, r²SCAN DFPT Γ-point phonons, permittivity and Born charges with their ground state (18 atoms, 48 k-points, further k-points of its own for the field's response): 34 s on 16 vCPUs (AMD EPYC).", "pydefect, finite-size charge corrections, 14 runs: 2 to 7 s each on 4 vCPUs, summing to 46 s.", "Its runs, timed or not, include those on the perfect crystal, and any on an element, but not those behind its hull of competing phases."]}}